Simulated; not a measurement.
{"formula": "Li3NbO4", "space_group": "I-43m", "property": "point defect", "of": {"defect": "Cl on O's site", "site": ["O", "24g", 0.123, 0.123, 0.6372]}, "method": {"name": "HSE06 supercell at one k-point, with the atoms relaxed from where r²SCAN left them after a search in PBEsol, and corrected for its size, with r²SCAN's changes of energy in a larger supercell of 256 atoms", "program": "VASP 6.6.1, with our DFT code for the band gap and the permittivities, and pydefect 0.10.1 for the correction", "known_error": "Twenty donors' levels were 0.13 eV from measured ones on average, but the eight deeper than 0.1 eV were 0.3 off and the worst 1.2; those tests had no larger supercell and no relaxation in the hybrid."}, "notes": ["Only the nearest neighbours are listed, so longer bonds may be left out. An element's sites are numbered in the order in which the structure lists them.", "The remaining notes are on the crystal's structure and ground state.", "In a wide-gap oxide of Ti, V, Nb, Ta, Mo or W, the gap in r²SCAN is typically 0 to 15% below the measured edge of absorption, by our tests."], "caution": "Some of these results are doubtful; see the notes after them.", "structure": {"cell": {"a": 8.397}, "sites": [["Li", "24g", 0.1211, 0.1211, 0.3937], ["Nb", "8c", 0.3594, 0.3594, 0.3594], ["O", "8c", 0.1134, 0.1134, 0.1134], ["O", "24g", 0.123, 0.123, 0.6372]], "relaxed_in": "r²SCAN", "starting_structure": "a measured one from the Crystallography Open Database"}, "values": {"host_band_gap_eV": 5.64, "stable_charges": [1, 0, -1], "transition_levels": [{"charges": "+1/0", "above_valence_band_eV": 4.38, "below_conduction_band_eV": 1.26}, {"charges": "0/-1", "above_valence_band_eV": 4.73, "below_conduction_band_eV": 0.91}], "capture_of_a_carrier": {"charge_before": 0, "captures": "hole", "zero_phonon_line_eV": 4.38, "relaxation_energy_eV": 1.17, "mean_phonon_energy_meV": 75, "huang_rhys_factor": 15.6, "classical_barrier_to_nonradiative_capture_eV": 2.19, "emission_peak_if_radiative_eV": 3.21, "emission_width_at_300_K_eV": 0.74}}, "ground_state": {"method": "r²SCAN", "program": "our DFT code", "energy_above_hull_meV_per_atom": 0, "magnetic_order": "none"}, "notes_on_the_results": {"notes": ["Charges from +1 to −1 were calculated, in a supercell of 128 atoms whose images lie 11.9 Å apart. There, at one mean-value k-point, away from Γ, VASP relaxed 32 defect structures with PBEsol, and then, with r²SCAN, the best at each charge that the defect held. A relaxation stops, often at its first step in the second functional, once it is predicted to gain under 4 meV more in the first or 8 meV in the second, and that gain is counted. One that runs out of steps may have up to 50 meV left. The size correction (after Kumagai and Oba) uses a static permittivity of 17.3. Each of two sites of O had its own search through the charges. The numbers here are for the site O2, on which the defect costs least in r²SCAN, to within 0.05 eV, at a charge of 0.", "VASP then relaxed the perfect cell and three of the defect's structures in HSE06, on the same lattice. The perfect cell's atoms moved by up to 0.02 Å, which gained 0.21 eV, and the defect's structures were given the same moves beforehand. The valence-band top is the perfect cell's highest level, moved by r²SCAN's step from its k-point to the true top. The gap of 5.64 eV is HSE06's by our DFT code on r²SCAN's structure, plus the 0.13 eV by which relaxing widened it at the cell's k-point.", "With r²SCAN, VASP also relaxed the states that are stable or nearly so in a larger supercell, of 256 atoms whose images lie 14.5 Å apart, and corrected them likewise. That changed their energies by −0.06 eV at +1, −0.05 eV at 0 and +0.01 eV at −1. HSE06 wasn't run in that cell, and its energies at those charges are given the same changes.", "As the Fermi level rises through the gap, the defect's charge goes from +1 to 0, then −1. (+1/0) lies 4.38 eV above the valence-band top and 1.26 eV below the conduction-band bottom. (0/−1) lies 4.73 eV above the valence-band top and 0.91 eV below the conduction-band bottom.", "Counting from the valence-band top, the study from r²SCAN's energies, in HSE06's gap of 5.51 eV on r²SCAN's structure, has (+1/0) at 4.45 eV; (0/−1) at 4.75 eV.", "At a charge of +1, it has 5 Li at 2.25 to 2.31 Å and 1 Nb at 2.45 Å, where O had 1 Nb at 1.86 Å and 5 Li at 2.05 to 2.16 Å. At a charge of 0, with one unpaired electron and 76% of the atoms' spin on one Nb, it has 5 Li at 2.23 to 2.32 Å and 1 Nb at 2.42 Å, where O had 1 Nb at 1.86 Å and 5 Li at 2.05 to 2.16 Å. At a charge of −1, it has 5 Li at 2.23 to 2.31 Å and 1 Nb at 2.45 Å, where O had 1 Nb at 1.86 Å and 5 Li at 2.05 to 2.16 Å.", "The defect's own relaxation in HSE06 gained 0.01 eV at +1, 0.04 eV at 0 and 0.02 eV at −1.", "At a charge of 0 the defect can capture a hole from the valence-band top, which frees 4.38 eV. The atoms then move, by 1.9 amu^½ Å in mass-weighted distance, and give 1.17 eV to phonons, so the emission peaks at 3.21 eV. Of that relaxation, 0.36 eV is the correction for the cell's size, mostly for the ions' polarisation beyond it. The motion and its forces are only those within the cell. By the forces that set off that motion, the phonons' mean energy is 75 meV, and so the Huang–Rhys factor is 16. That makes the band 0.70 eV wide at half its height in the cold, and 0.74 eV at 300 K. The two states' parabolas cross 2.2 eV up, which is the classical barrier to capture without light. Any error in HSE06's gap passes into these energies. Stiff modes rule the phonons' mean energy, so the Huang–Rhys factor is a lower bound. In our one test, HSE06 put the emission of C in GaN 0.6 eV too low.", "The levels on the other site are only for information, and are from r²SCAN's energies in the first supercell, counted from HSE06's valence-band top. On O1 it costs 0.53 eV more in mid-gap, and has (+1/0) at 4.52 eV; (0/−1) unsettled at 5.32 eV.", "In the study in r²SCAN, the last electron at a charge of −1 is bound hardly more deeply, if at all, than one that traps itself in the perfect crystal, which gains 0.64 eV with its self-interaction avoided. So it may belong or pass to the host, and that charge may not be stable. In such a compound of Nb, HSE06's gap may be too wide as well as too narrow, and the levels' depths err with it."]}, "run_times": {"this_property": ["Our DFT code, r²SCAN single point (32 atoms, 32 k-points): 11 s on 4 vCPUs (AMD EPYC).", "Our DFT code, HSE06 single point with band energies (32 atoms, 3×3×3 k-mesh, bands at 3 k-points): 59 s on 16 vCPUs (AMD EPYC).", "Our DFT code, r²SCAN single point with band energies (32 atoms, 4×4×4 k-mesh, bands at 4 k-points): 7 s on 4 vCPUs (AMD EPYC).", "Our DFT code, r²SCAN DFPT Γ-point phonons, permittivity and Born charges with their ground state (32 atoms, 32 k-points, further k-points of its own for the field's response): 29 s on 16 vCPUs (AMD EPYC).", "pydefect, finite-size charge corrections, 41 runs: 1 to 5 s each on 4 vCPUs (AMD EPYC), summing to 1.7 min.", "Its runs, timed or not, include those on the perfect crystal, and the semilocal search for the defect's structures."]}}